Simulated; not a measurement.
{"material": "amorphous Ga₂₇Si₁₉Sb₈Te₄₆", "nominal_atomic_percent": {"Ga": 27.0, "Sb": 8.0, "Si": 19.0, "Te": 46.0}, "how_its_cells_were_made": "A learned potential (a NEP) cooled 6 melts of about 100 atoms (starting temperature 1200 K) at 0.7 K/ps, under 0.3 GPa, and another, PET-MAD, annealed them. VASP, in r²SCAN+rVV10 without spin, then relaxed each glass's atoms and volume at 0 K. The melts were cooled under a load, which was chosen to bring six trial glasses near their measured densities. So fast a quench leaves more disorder than a real glass has, and the composition may really crystallise or unmix.", "cell": "Number 4 of 6. One cell's values scatter about the glass's.", "atoms_in_the_cell": {"Ga": 28, "Sb": 8, "Si": 19, "Te": 47}, "structure": {"method": "A learned potential's quench, last relaxed in r²SCAN+rVV10 by our DFT code.", "cubic_cell_side_angstrom": 14.685, "positions_angstrom": {"Ga": [[11.09, 13.31, 13.11], [0.96, 13.21, 3.58], [8.18, 5.91, 13.28], [11.54, 4.38, 10.11], [8.49, 3.11, 4.03], [1.72, 6.55, 12.35], [3.74, 4.25, 0.02], [13.42, 7.88, 8.79], [9.44, 2.79, 7.91], [4.97, 8.74, 11.37], [12.6, 1.29, 3.57], [14.62, 10.89, 7.05], [9.78, 10.61, 10.46], [7.16, 9.7, 6.55], [4.74, 13.01, 4.61], [4.63, 12.48, 12.55], [8.07, 6.12, 10.83], [10.84, 7.65, 1.58], [2.77, 1.56, 8.94], [1.7, 2.04, 1.55], [3.02, 8.31, 8.24], [9.88, 6.42, 5.6], [7.39, 13.86, 10.55], [1.73, 10.74, 12.38], [8.59, 9.65, 2.97], [12.31, 7.26, 12.38], [14.35, 0.8, 6.84], [12.0, 13.96, 9.89]], "Sb": [[1.83, 8.43, 4.13], [13.83, 4.89, 0.58], [4.48, 7.33, 3.4], [9.65, 7.98, 9.79], [4.47, 6.23, 7.6], [6.23, 7.41, 5.63], [14.38, 9.03, 0.26], [9.0, 0.25, 7.37]], "Si": [[6.25, 10.81, 8.48], [13.68, 7.42, 6.43], [11.84, 6.73, 10.13], [14.37, 6.78, 13.54], [1.67, 0.83, 3.57], [14.66, 2.28, 10.32], [14.09, 10.76, 11.55], [6.68, 0.14, 8.46], [6.67, 12.39, 3.37], [12.63, 9.54, 12.99], [4.31, 9.91, 9.44], [13.63, 10.29, 9.21], [5.48, 1.48, 2.35], [6.37, 3.66, 2.8], [7.56, 11.49, 10.33], [6.02, 4.72, 0.71], [13.06, 0.16, 1.47], [13.23, 1.12, 8.89], [14.65, 12.93, 5.76]], "Te": [[7.51, 3.41, 13.87], [1.13, 7.54, 9.9], [3.0, 11.7, 3.19], [12.32, 5.62, 5.26], [4.11, 0.94, 4.52], [1.93, 14.17, 7.15], [9.86, 0.12, 11.23], [10.88, 3.24, 2.93], [1.73, 4.72, 1.83], [1.83, 0.82, 11.28], [8.53, 11.46, 4.98], [13.55, 13.25, 12.02], [5.87, 0.04, 12.41], [5.24, 12.95, 7.4], [12.32, 14.05, 5.51], [13.93, 12.51, 1.76], [3.1, 11.91, 10.36], [1.29, 3.73, 8.69], [10.69, 6.08, 14.16], [3.96, 1.54, 0.29], [4.42, 4.53, 4.26], [2.95, 4.28, 12.24], [10.8, 10.21, 1.79], [2.59, 12.49, 14.16], [10.36, 10.74, 13.06], [0.12, 2.45, 4.82], [12.09, 3.15, 7.81], [10.72, 0.02, 0.57], [1.22, 6.28, 5.81], [6.25, 10.3, 2.01], [8.33, 0.56, 4.71], [13.35, 7.19, 2.3], [6.84, 14.13, 1.54], [13.24, 9.57, 5.2], [8.21, 4.48, 6.34], [11.48, 11.66, 8.66], [3.16, 8.6, 13.28], [8.83, 6.97, 3.22], [6.58, 10.54, 12.52], [2.46, 10.06, 6.41], [9.7, 8.66, 7.05], [6.55, 7.13, 0.24], [8.97, 3.65, 10.39], [5.52, 6.31, 10.36], [13.09, 3.37, 11.97], [14.61, 1.34, 14.51], [5.24, 2.19, 8.31]]}}, "density": {"method": "The volume that VASP's r²SCAN+rVV10 gave after the learned potential's quench.", "known_error": "It was about 4% under the measured density in 32 chalcogenide glasses and films.", "g_per_cm3": 4.96}, "thermal_conductivity": {"method": "Calculated by the harmonic theory of Allen and Feldman, in r²SCAN+rVV10 without spin, by our plane-wave PAW DFT code. That relaxed the cell's atoms again at its volume, to 0.003 eV/Å, and found its force constants by perturbation theory, at 420 eV and Γ. They were interpolated to 4×4×4 wavevectors. The long-ranged forces of the Born charges are left out in this cell, where the filled and empty levels at that k-point, which may be a defect's, lie within 0.5 eV, and the levels there are smeared by 0.05 eV. A mode's diffusivity sums its couplings to the others by the heat flux, and we gave that sum's delta function a Gaussian's standard deviation of 0.4 meV, which is four spacings of the lower half of the modes. The modes have Bose–Einstein statistics, and the structure is frozen at every temperature. Anharmonicity, the long free paths of sound waves, any electrons' heat and a film's interfaces are left out.", "known_error": "It usually reads low, and it failed its check on changes. For about 35 chalcogenide glasses and films at room temperature, it gave a median of about 0.75 of the measured value, and 0.6 to 1.15 for eight in ten. Most bulk selenides read about 0.7, as did Ge₂Sb₂Te₅, the best-measured film, while one laboratory's films and two Te-rich glasses mostly read high. It followed the changes among bulk Ge–Ga–Se glasses, but among like tellurides it did worse than assuming none. Other temperatures are unchecked, and many such glasses soften or crystallise below 600 K.", "at_300_k_w_per_m_k": 0.158, "along_x_y_and_z_at_300_k_w_per_m_k": [0.182, 0.14, 0.151], "by_temperature_w_per_m_k": {"100 K": 0.146, "150 K": 0.153, "200 K": 0.155, "250 K": 0.157, "300 K": 0.158, "400 K": 0.158, "500 K": 0.159, "600 K": 0.159}}, "run_times": ["r²SCAN+rVV10 relaxation, perturbation theory and Allen–Feldman sums in our DFT code (102 atoms): 2,430 s on 16 vCPUs (AMD EPYC)."]}